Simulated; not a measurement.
{"formula": "Y6CTe5", "space_group": "C2/m", "property": "orbital make-up of the electronic states", "method": {"name": "r²SCAN+rVV10, with Löwdin's projections of the states", "program": "our DFT code", "known_error": "In our tests on 61 crystals, our DFT code and VASP agreed within 0.05 eV on a centre and 1 point on a share nine times in ten, but another choice of orbitals often changes a share by 10 to 60% of itself, and typically moves a centre by 0.1 eV, or by 0.3 for an early metal's d and 0.7 for a metal's p."}, "notes": ["Our DFT code projects the states on free atoms' orbitals, made orthogonal by Löwdin's method, and our own script averages over energy, so counts and shares are approximate.", "A shell's centre is the mean energy of the middle 80% of its filled states, over all its element's atoms, and its marks are the means around their 10% and 90% points. Its count includes its share of the bonds, so a formally empty shell has one too.", "Energies are from the Fermi level, and states are counted down to −17 eV. A shell may have gaps between its marks, so its centre is a mean and needn't be a level. Weight in a distant band can pull a mark far out, and the centre too.", "Densities of states are of both spins, and are converged to about 5%, except beside narrow peaks and in dips. Those at the Fermi level are averaged over about 0.1 eV, so beside a steep edge they take in its tail.", "The rest of the states lies in shells that aren't named, such as most elements' outer s, or in no orbital, as between the atoms. Most metals' empty p shells aren't projected on, so their neighbours' counts and shares take in part of that weight.", "The d shell of Y is wide enough to take in part of the neighbours' states, so its weight in the filled states and at the Fermi level can be too high.", "These states are calculated without spin–orbit coupling, which would split Te 5p."], "values": {"filled_shells": {"Y 4d": {"electrons_per_atom": 2.1, "centre_eV": null, "lower_mark_eV": null, "upper_mark_eV": -0.2}, "C 2p": {"electrons_per_atom": 3.3, "centre_eV": -2.66, "lower_mark_eV": -3.2, "upper_mark_eV": -2.5}, "Te 5s": {"electrons_per_atom": 1.6, "centre_eV": -12.5, "lower_mark_eV": -13.0, "upper_mark_eV": -11.9}, "Te 5p": {"electrons_per_atom": 4.6, "centre_eV": -4.14, "lower_mark_eV": null, "upper_mark_eV": -2.8}}, "states_at_the_fermi_level_per_eV_per_atom": 0.56, "mean_states_per_eV_per_atom_in_ranges_from_the_fermi_level": {"−1.5 to 0 eV": 0.22, "−0.3 to 0 eV": 0.53, "0 to 0.3 eV": 0.54, "0 to 1.5 eV": 0.59}, "shares_at_the_fermi_level_percent": {"Y 4d": 89, "Te 5p": 5, "C 2p": 1, "the rest": 5}, "states_at_the_fermi_level_per_eV_per_atom_of_its_element": {"Y 4d": 1.0, "C 2p": 0.045, "Te 5s": 0.006, "Te 5p": 0.073}}, "structure": {"cell": {"a": 7.402, "b": 12.738, "c": 7.282, "beta": 109.48}, "sites": [["Y", "4i", 0.2045, 0, 0.7757], ["Y", "8j", 0.2097, 0.1406, 0.2115], ["C", "2a", 0, 0, 0], ["Te", "2d", 0, 0.5, 0.5], ["Te", "4g", 0, 0.336, 0], ["Te", "4h", 0, 0.18, 0.5]], "relaxed_in": "r²SCAN+rVV10", "starting_structure": "a calculated one from the Alexandria database"}, "ground_state": {"method": "r²SCAN+rVV10", "program": "our DFT code", "energy_above_hull_meV_per_atom": 0, "magnetic_order": "none"}, "notes_on_the_results": {"notes": ["Part of Y 4d lies far down, among the s bands, which pull its lower mark down to −9.1 eV, and can pull its centre too, which comes out at −3.19 eV, so neither is given as a value.", "Part of Te 5p lies far down, among the s bands, which pull its lower mark down to −5.5 eV, so that isn't given as a value.", "Within 1.5 eV of the Fermi level the density of states, per eV and atom and averaged over about 0.1 eV, is highest (1.09) at the upper end of that range. Unaveraged, it is under 0.002, as in a gap or a very light band, from about −1.97 to −1.27 eV."]}, "run_times": {"this_property": ["Our DFT code, r²SCAN+rVV10 single point with density of states (12 atoms, 180 k-points, 1,210-point k-mesh for the density of states): 60 s on 16 vCPUs (AMD EPYC)."]}}